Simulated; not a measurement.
{"formula": "Ba2MgB6O12", "space_group": "R-3", "property": "point defect", "of": {"defect": "Cr on Mg's site"}, "method": {"name": "HSE06 supercell at one k-point, with the atoms held where r²SCAN left them after a search in PBEsol, and corrected for its size", "program": "VASP 6.6.1, with our DFT code for the band gap and the permittivities, and pydefect 0.10.1 for the correction", "known_error": "Twelve levels of V to Ni in five semiconductors, none an oxide or halide, lay 0.2 eV too near the valence band on average and up to 0.75."}, "notes": ["Charges from +4 to −4 were calculated, in a supercell of 84 atoms whose images lie 9.9 Å apart. There, at one mean-value k-point, away from Γ, VASP relaxed 51 defect structures with PBEsol, and then, with r²SCAN, the best at each charge that the defect held. A relaxation stops, often at its first step in the second functional, once it is predicted to gain under 4 meV more in the first or 8 meV in the second, and that gain is counted. One that runs out of steps may have up to 50 meV left. The size correction (after Kumagai and Oba) uses a static permittivity of 6.5 to 7.8 by axis.", "Only the nearest neighbours are listed, so longer bonds may be left out.", "The remaining notes are on the crystal's structure and ground state.", "The gap in r²SCAN is typically 20 to 30% too narrow, by our tests."], "values": {"host_band_gap_eV": 7.19, "stable_charges": [2, 1, 0, -2, -3], "further_charges_may_be_stable": true, "transition_levels": [{"charges": "+2/+1", "above_valence_band_eV": 0.44, "below_conduction_band_eV": 6.76}, {"charges": "+1/0", "above_valence_band_eV": 4.44, "below_conduction_band_eV": 2.75}, {"charges": "0/-2", "above_valence_band_eV": 6.59, "below_conduction_band_eV": 0.61}, {"charges": "-2/-3", "above_valence_band_eV": 6.95, "below_conduction_band_eV": 0.24}]}, "structure": {"cell": {"a": 7.079, "c": 16.611}, "sites": [["Ba", "6c", 0, 0, 0.2114], ["Mg", "3a", 0, 0, 0], ["B", "18f", 0.0563, 0.2245, 0.5885], ["O", "18f", 0.005, 0.7674, 0.0794], ["O", "18f", 0.0534, 0.2153, 0.4113]], "relaxed_in": "r²SCAN", "starting_structure": "a measured one from the Crystallography Open Database"}, "ground_state": {"method": "r²SCAN", "program": "our DFT code", "energy_above_hull_meV_per_atom": 0, "magnetic_order": "none"}, "notes_on_the_results": {"notes": ["VASP then ran HSE06 on seven of the defect's structures and on the perfect cell, with the atoms held. Those are the states that were stable in r²SCAN or might become so, with any other spin that lay lowest in PBEsol but that neither of the two could hold, and the hybrid hasn't tested any other charge. The valence-band top is the perfect cell's highest level, moved by r²SCAN's step from its k-point to the true top, and the gap of 7.2 eV is HSE06's by our DFT code.", "As the Fermi level rises through the gap, the defect's charge goes from +2 to +1, then 0, then −2, then −3. (+2/+1) lies 0.44 eV above the valence-band top and 6.76 eV below the conduction-band bottom. (+1/0) lies 4.44 eV above the valence-band top and 2.75 eV below the conduction-band bottom. (0/−2) lies 6.59 eV above the valence-band top and 0.61 eV below the conduction-band bottom. It takes more than one electron at once (negative U), and there the charge −1 lies 0.23 eV higher. (−2/−3) lies 6.95 eV above the valence-band top and 0.24 eV below the conduction-band bottom.", "Counting from the valence-band top, the study from r²SCAN's energies, in the same gap, has (+2/+1) at 0.92 eV; (+1/0) at 4.82 eV; (0/−2) at 6.47 eV; (−2/−3) at 6.76 eV.", "At a charge of +2, with two unpaired electrons and 94% of the atoms' spin on one Cr, it has 6 O at 1.94 Å, where Mg had 6 O at 2.12 Å. At a charge of +1, with three unpaired electrons and 99% of the atoms' spin on one Cr, it has 6 O at 2.02 Å, where Mg had 6 O at 2.12 Å. At a charge of 0, with four unpaired electrons and 98% of the atoms' spin on one Cr, it has 6 O at 2.10 to 2.38 Å, where Mg had 6 O at 2.12 Å. At a charge of −2, with four unpaired electrons and 94% of the atoms' spin on one Cr, it has 3 O at 2.01 to 2.37 Å and 1 B at 2.15 Å, where Mg had 6 O at 2.12 Å (of which 3 O are now 2.67 to 3.16 Å away), and lies 1.0 Å off the site. At a charge of −3, with three unpaired electrons and 88% of the atoms' spin on one Cr, it has 3 O at 1.96 to 2.32 Å and 2 B at 2.13 to 2.16 Å, where Mg had 6 O at 2.12 Å (of which 3 O are now 3.00 to 3.38 Å away), and lies 1.2 Å off the site, and one O atom has moved 0.8 Å away from the defect's site.", "At a charge of +4 the run of a structure that isn't among the stable ones in r²SCAN didn't finish soundly, and is left out.", "At a charge of +4 at least one starting structure didn't settle, or rearranged the whole cell, and is left out. Where Cr has a partly filled d or f shell, its levels are less sure, since its structures and spins come from semilocal functionals, and a hybrid too can misplace such a shell. At a charge of +4 a state with two unpaired electrons lay lowest in PBEsol, but had some of its charge in a band. So the one that was kept, with no unpaired electrons, may be an excited state, and that charge more stable than it seems. That near the conduction-band bottom, and at so high a charge, (−2/−3) may not lie in the gap at all, given the error of the correction for the cell's size.", "In the study in r²SCAN, the last hole at a charge of +2 is bound hardly more deeply, if at all, than one that traps itself in the perfect crystal, which gains 0.90 eV with its self-interaction avoided. So it may belong or pass to the host, and that charge may not be stable. In the study in r²SCAN, the last electron at a charge of −2 and −3 is bound hardly more deeply, if at all, than one that traps itself in the perfect crystal, which gains 1.02 eV with its self-interaction avoided. So it may belong or pass to the host, and those charges may not be stable. HSE06 often makes so wide a gap too narrow, by a few tenths of an eV or, in the widest, by over 2 eV, so levels may lie further from one edge or both than is given, and one just inside the true gap may be missed."]}, "run_times": {"this_property": ["Our DFT code, r²SCAN single point (21 atoms, 50 k-points): 8 s on 4 vCPUs (AMD EPYC).", "Our DFT code, HSE06 single point with band energies (21 atoms, 3×3×3 k-mesh, bands at 2 k-points): 46 s on 16 vCPUs (AMD EPYC).", "Our DFT code, r²SCAN single point with band energies (21 atoms, 80 k-points, bands at 4 k-points): 15 s on 4 vCPUs (AMD EPYC).", "Our DFT code, r²SCAN DFPT Γ-point phonons, permittivity and Born charges with their ground state (21 atoms, 50 k-points, further k-points of its own for the field's response): 28 s on 16 vCPUs (AMD EPYC).", "pydefect, finite-size charge corrections, 58 runs: 1 to 4 s each on 4 vCPUs, summing to 2.2 min.", "Its runs, timed or not, include those on the perfect crystal, and the semilocal search for the defect's structures."]}}